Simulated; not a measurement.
{"formula": "ZnS", "space_group": "F-43m", "property": "the elastic constants, and the bulk, shear and Young's moduli", "method": {"name": "small strains, starting from the crystal as relaxed in r²SCAN", "program": "VASP 6.6.1", "run_in": "r²SCAN", "as_run": ["VASP strained the relaxed crystal, in r²SCAN."], "in_general": "The cell is strained slightly along each independent direction, its atoms are relaxed, and the elastic constants are read from the stresses, in the ground state's own method and magnetic order. The moduli are Hill's means for a dense polycrystal at 0 K. They say how a perfect crystal gives at first, and nothing of when it yields or breaks. Our DFT code, VASP or ABINIT gives the forces and stresses, and our own scripts fit the constants to them. Outside our DFT code they also relax the atoms, and they correct VASP's stress for its cutoff."}, "notes": ["VASP strained the relaxed crystal, in r²SCAN."], "values": {"bulk_modulus_in_GPa": 79, "shear_modulus_in_GPa": 36, "Young's_modulus_in_GPa": 94}, "structure": {"cell": {"a": 5.391}, "sites": [["Zn", "4a", 0, 0, 0], ["S", "4c", 0.25, 0.25, 0.25]], "relaxed_in": "r²SCAN", "starting_structure": "a measured one from the Crystallography Open Database"}, "notes_on_the_results": {"notes": ["Elastic constants in GPa (atoms relaxed under strains of about 1%): C₁₁ = 108, C₁₂ = 64.4, C₄₄ = 51.1.", "A polycrystal, by Hill's mean: bulk modulus 78.9 GPa, shear modulus 36.2 GPa, Young's modulus 94.3 GPa, Poisson's ratio 0.30."]}, "run_times": {"this_calculation": ["The learned potential PET-OMat, finite-difference Hessian to precondition DFT's relaxation, 2 runs (2 atoms): 11 s each on 4 vCPUs (AMD EPYC).", "VASP, r²SCAN relaxation in a fixed cell for the elastic constants, 2 runs (2 atoms, 432 k-points, 2 steps): 44 to 47 s each on 4 vCPUs (AMD EPYC).", "Together these used 7.5 vCPU-minutes."]}}